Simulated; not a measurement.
{"formula": "Hg(IO3)2", "space_group": "P2_1", "property": "Seebeck coefficient against doping and temperature", "of": {"carriers": "electrons"}, "method": {"name": "Boltzmann equation at a constant relaxation time, on r²SCAN's bands with spin–orbit coupling and without rVV10", "program": "The DFT code and BoltzTraP2 26.3.1", "known_error": "In our only tests with gaps over 1 eV in r²SCAN, on three oxides and TiCoSb, whose gaps reach 2.2 eV, it fell short of all 14 measured coefficients, typically by a third. Our checks add no k-points between the lines that a note describes, so a value can occasionally be off by several times what they show, above all where many bands cross near an edge, as in a supercell."}, "notes": ["Each mass is that of one parabolic band with as many electrons and the same conductivity or Seebeck coefficient.", "The values without an axis are for grains of all orientations side by side. In so low a symmetry the axes are the conductivity's principal ones, which are found anew at each doping and temperature.", "While one sign of carrier conducts, the coefficient depends on how the relaxation time changes with energy, and not on its length. The second set of values has scattering in proportion to the density of states, which in doped crystals missed measurements by more, nearly always falling short, and sometimes had the wrong sign.", "The highest power factor is sought among the dopings of 10¹⁷ to 10²¹ per cm³ that give the coefficient the carriers' own sign, and leave the Fermi level within 0.5 eV of the gap.", "Doping only moves the Fermi level in the static crystal's bands, which is crude at 10²¹ per cm³. Phonon drag and polarons are left out, and whether the crystal can be so doped or so heated isn't calculated.", "The remaining notes are on the crystal's structure and ground state.", "The gap in r²SCAN+rVV10 is typically 20 to 30% too narrow, by our tests."], "structure": {"cell": {"a": 5.707, "b": 5.616, "c": 8.915, "beta": 102.88}, "sites": [["Hg", "2a", 0.0792, 0, 0.1724], ["I", "2a", 0.2741, 0.4816, 0.5724], ["I", "2a", 0.4355, 0.5209, 0.1526], ["O", "2a", 0.0355, 0.6902, 0.5812], ["O", "2a", 0.1688, 0.3369, 0.0686], ["O", "2a", 0.2294, 0.3216, 0.7449], ["O", "2a", 0.3109, 0.6704, 0.3022], ["O", "2a", 0.3375, 0.7552, 0.0113], ["O", "2a", 0.4714, 0.1718, 0.3402]], "relaxed_in": "r²SCAN+rVV10", "starting_structure": "a measured one from the Crystallography Open Database"}, "values": {"net_doping_per_cm3": [1e+18, 1e+19, 1e+20, 1e+21], "seebeck_coefficient_microvolt_per_K": {"300 K": [-576, -379, -195, -65], "600 K": [-678, -480, -286, -113], "900 K": [-729, -531, -334, -149]}, "seebeck_coefficient_with_scattering_by_density_of_states_microvolt_per_K": {"300 K": [-512, -315, -130, -15], "600 K": [-607, -409, -216, -65], "900 K": [-670, -472, -277, -110]}, "seebeck_coefficient_by_axis_microvolt_per_K": {"best conducting": {"300 K": [-580, -383, -200, -73], "600 K": [-688, -490, -296, -126], "900 K": [-740, -542, -345, -158]}, "second": {"300 K": [-573, -376, -192, -52], "600 K": [-662, -464, -269, -87], "900 K": [-707, -508, -311, -123]}, "third": {"300 K": [-570, -373, -185, -59], "600 K": [-672, -474, -280, -114], "900 K": [-735, -537, -340, -161]}}, "conductivity_over_relaxation_time_1e18_per_ohm_m_s": {"300 K": [0.016, 0.15, 1.5, 11], "600 K": [0.012, 0.12, 1.2, 9.1], "900 K": [0.0096, 0.096, 0.94, 7.9]}, "conductivity_over_relaxation_time_by_axis_1e18_per_ohm_m_s": {"best conducting": {"300 K": [0.025, 0.25, 2.4, 19], "600 K": [0.02, 0.2, 2.0, 17], "900 K": [0.017, 0.17, 1.7, 15]}, "second": {"300 K": [0.016, 0.16, 1.6, 11], "600 K": [0.012, 0.12, 1.1, 8.0], "900 K": [0.0086, 0.086, 0.83, 6.4]}, "third": {"300 K": [0.0054, 0.054, 0.51, 3.1], "600 K": [0.0039, 0.039, 0.38, 2.7], "900 K": [0.0031, 0.031, 0.3, 2.5]}}, "fermi_level_above_the_conduction_band_bottom_eV": {"300 K": [-0.11, -0.05, 0.02, 0.14], "600 K": [-0.28, -0.16, -0.04, 0.12], "900 K": [-0.48, -0.3, -0.12, 0.09]}, "conductivity_mass_in_electron_masses": {"300 K": [1.8, 1.8, 1.9, 2.6], "600 K": [2.3, 2.3, 2.4, 3.1], "900 K": [2.9, 2.9, 3.0, 3.6]}, "seebeck_mass_in_electron_masses": {"300 K": [1.9, 1.9, 2.0, 2.2], "600 K": [2.1, 2.1, 2.1, 2.1], "900 K": [2.1, 2.1, 2.1, 2.0]}, "highest_power_factor_over_relaxation_time_1e10_W_per_m_K2_s": {"300 K": 6.4, "600 K": 13, "900 K": 18}, "doping_at_that_power_factor_per_cm3": {"300 K": 3e+20, "600 K": 5e+20, "900 K": 7e+20}, "seebeck_coefficient_at_that_power_factor_microvolt_per_K": {"300 K": -126, "600 K": -166, "900 K": -178}, "gap_of_these_bands_eV": 3.17}, "ground_state": {"method": "r²SCAN+rVV10", "program": "dft", "energy_above_hull_meV_per_atom": 0, "magnetic_order": "none"}, "notes_on_the_results": {"notes": ["The bands have a gap of 3.17 eV, against a gap of 3.26 eV without spin–orbit coupling.", "Within 0.3 eV of their bottom, the conduction bands have minima at a point near k = (0.4, 0, −0.52) (2 valleys, in one spin–orbit branch) and at the zone-boundary point k = (0, 0.5, 0) (one valley, in one spin–orbit branch, 0.29 eV higher). Here k is in the reciprocal axes of the conventional cell. Valleys with a barrier of under 15 meV between them count as one. Where the coupling parts the spins, a valley that is named for a point may lie beside it. Where two bands cross, the interpolation can make the crossing look like a valley.", "The sums count the calculated bands' states within 1.2 eV of the band edges, with BoltzTraP2's limit on the Fermi function's argument (fd._FD_XMAX) set to 60. For the second set, our script finds the mean squared velocity at each energy in bins of 0.005 meV, on up to eight randomly shifted k-meshes.", "BoltzTraP2 interpolated the bands from 358 k-points that symmetry leaves distinct, and misses further points near the edges by about 1 meV. The crystal's lattice planes lie up to 8.7 Å apart, so each k-point near a band edge was put on a line of 16 across the zone, at right angles to those planes. As a check, the sums were repeated with lines of half as many, and with a Fourier series that is smoother from one line to the next, each time with other random shifts. That changes the given tables of Seebeck coefficients and conductivities by 3% or less, with a coefficient's size taken as at least 86 μV/K and at most 500."]}, "run_times": {"this_property": ["r²SCAN single point (18 atoms, 36 k-points): 23 s on 4 vCPUs (AMD EPYC).", "r²SCAN single point (18 atoms, 160 k-points): 16 s on 16 vCPUs (AMD EPYC).", "r²SCAN single point with band energies (18 atoms, 36 k-points, bands at 96 k-points): 20 s on 16 vCPUs (AMD EPYC).", "r²SCAN single point with band energies (18 atoms, 36 k-points, bands at 17 k-points): 42 s on 4 vCPUs (AMD EPYC).", "r²SCAN+SOC single point with band energies, 2 runs (18 atoms, 36 k-points): 55 s (bands at 53 k-points) and 55 s (bands at 86 k-points) on 16 vCPUs (AMD EPYC).", "r²SCAN+SOC single point with band energies, 2 runs (18 atoms, 36 k-points): 79 s (bands at 124 k-points) and 3.1 min (bands at 125 k-points) on 16 vCPUs (Intel Xeon).", "BoltzTraP2, band interpolation and Boltzmann transport, 3 runs (18 atoms, 32 bands): from 30 s to 33 s (both of those: 358 irreducible k-points) on 4 vCPUs (Intel Xeon), summing to 95 s.", "BoltzTraP2, band interpolation and search for valleys (18 atoms, 32 bands, 115 irreducible k-points): 2 s on 4 vCPUs (Intel Xeon).", "Together these used 2.0 vCPU-hours."]}}